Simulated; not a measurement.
{"formula": "Bi10Mo3O24", "space_group": "C2", "property": "second-order optical susceptibility", "method": {"name": "r²SCAN perturbation theory to third order, for the electrons at low frequency with the ions held", "program": "The DFT code, with our own scripts for the figures over directions", "known_error": "In our tests on 17 crystals with gaps over 1.5 eV in r²SCAN, a main entry was typically 15% from the one measured with infrared light and at worst 3 times it, in NaNO₂, and small entries were far rougher."}, "notes": ["The response has local fields but no excitons, and keeps r²SCAN's own gap, which is about 3.1 eV on its k-mesh, though a mesh can miss the band edges.", "d is half of χ⁽²⁾, in Voigt's notation with x along a, y along b and z normal to both. Symmetry, and Kleinman's at low frequency, gives the entries that aren't listed, and all change sign in the inverted crystal.", "A powder's d is Kurtz and Perry's root mean square over orientations, which ignores phase matching. The largest d is a size, without its sign.", "Miller's ratio is the powder's d over the cube of the mean linear susceptibility.", "Where a cation has a lone pair, as Pb, Bi and Sn can, r²SCAN can greatly overstate the polar distortion, as it did in PbTiO₃ and Sn₂P₂S₆.", "The tests that give the known error had no compound of Bi.", "The values leave out spin–orbit coupling.", "The remaining notes are on the crystal's structure and ground state.", "With spin–orbit coupling a gap in r²SCAN is usually too narrow, so it needn't be nearer the real one than the gap without."], "caution": "The crystal's structure or ground state is in some doubt; see the notes after the results.", "structure": {"cell": {"a": 23.734, "b": 5.658, "c": 8.729, "beta": 95.89}, "sites": [["Bi", "4c", 0.0367, 0.0003, 0.324], ["Bi", "4c", 0.0759, 0.5, 0.5907], ["Bi", "4c", 0.1483, 0.4789, 0.2475], ["Bi", "4c", 0.1929, 0.9182, 0.5458], ["Bi", "4c", 0.2397, 0.4764, 0.8126], ["Mo", "2a", 0, 0.5169, 0], ["Mo", "4c", 0.1265, 0.9575, 0.9251], ["O", "2b", 0, 0.2047, 0.5], ["O", "2b", 0, 0.7186, 0.5], ["O", "4c", 0.0102, 0.3472, 0.8353], ["O", "4c", 0.06, 0.6987, 0.0512], ["O", "4c", 0.0757, 0.892, 0.7666], ["O", "4c", 0.1029, 0.2669, 0.405], ["O", "4c", 0.1086, 0.1364, 0.0813], ["O", "4c", 0.1084, 0.7557, 0.4247], ["O", "4c", 0.171, 0.7153, 0.9892], ["O", "4c", 0.1757, 0.1386, 0.8372], ["O", "4c", 0.1757, 0.5725, 0.6438], ["O", "4c", 0.222, 0.7493, 0.3478], ["O", "4c", 0.2231, 0.2642, 0.313]], "relaxed_in": "r²SCAN", "starting_structure": "a calculated one from the Materials Project"}, "values": {"powder_d_pm_per_V": 1.31, "largest_d_with_pump_and_harmonic_polarised_alike_pm_per_V": 2.35, "light_polarised_for_that_d": "at θ = 37° from z and φ = 107° from x", "d_pm_per_V": {"d23": 1.93, "d14": -0.47, "d16": -0.05, "d22": 0.01}, "refractive_indices_for_light_polarised": {"at θ = 1° from z and φ = 180° from x": 2.243, "along b": 2.262, "at θ = 89° from z and φ = 0° from x": 2.296}, "miller_ratio_pm_per_V": 0.018}, "ground_state": {"method": "r²SCAN", "program": "dft", "energy_above_hull_meV_per_atom": 0, "magnetic_order": "none"}, "notes_on_the_results": {"notes": ["The remaining notes are on the crystal's structure and ground state.", "The ground state's band edges weren't searched for again with spin–orbit coupling, so its gap with that may be too wide.", "Without spin–orbit coupling, a wide gap in r²SCAN of an oxide of Bi is typically within about 10% of the measured edge of absorption."]}, "run_times": {"this_property": ["r²SCAN DFPT Raman tensors and χ⁽²⁾ with their ground state (37 atoms, 6 k-points, 36-point k-mesh for the density and further k-points of its own for the field's response): 9.3 min on 16 vCPUs (AMD EPYC)."]}}